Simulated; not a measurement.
{"material": "amorphous SiO₂/largely crystalline HfO₂ with an oxide layer of 75% W and 25% Rb", "family": "dipole layers between amorphous silica and largely crystalline hafnia", "design": {"dopant": "W", "codopant": "Rb", "share": 25}, "added_cations_1e14_per_cm2": {"Rb": 1.81, "W": 5.44}, "method": "Learned potentials made this structure. NEP89 quenched the two films, and PET-MAD relaxed them, and then, with every mass set to 25 u, melted the middle of the stack at 5000 K, held it at 3200 K for 4.5 ps, cooled it to 1400 K in 9 ps and then to 100 K, and relaxed it. r²SCAN at 500 eV (PAW, Γ point, dipole correction) then relaxed it for up to 12 steps, towards 0.12 eV/Å. Atoms tagged 0 stayed where the potentials put them, and those tagged 2 moved as one body. The undoped stacks' and crystalline oxides' values were calculated beforehand in the DFT code, with the same PAW files. A threshold shift is the vacuum step of a blank, which is the same stack with a layer of HfO₂, less this stack's.", "check_against_measurements": "This method missed its check: for six elements, differences between mean shifts were 0.32 V off, where 0.25 was allowed and predicting no change gives 0.44. That supports a large change's direction, and not its size. The other quantities are unchecked. No measured shift was compared for Rb. No measured shift was compared for W.", "limits": "There is no silicon channel, gate metal or fixed charge, and the layer was put at the interface by hand. The potentials have no explicit long-range electrostatics. PET-MAD's energies favour large dipoles more than r²SCAN's do, so it probably exaggerates differences between layers. The slab's free faces can set its gap. The melt's height is fixed by an assumed volume for each oxide, which the added thickness mostly repeats.", "note": "This is one small glass. Its step scatters from glass to glass by 0.6 to 1.2 V, depending on the layer, so only the mean of many is a prediction. A state's shares are as the DFT code divides it among the atoms, and another division would give other shares.", "zero_of_the_shifts": "The blank only adds HfO₂ to HfO₂, which should shift nothing, yet its vacuum step lies 0.26 ± 0.05 V from that of the stack with no layer, for an unknown cause. So the zero of these shifts is unsure by about that much, and those from the blank were mostly more negative than the measured ones.", "threshold_shift_of_all_cells_V": {"mean": -0.943, "standard_error": 0.091, "cells": 125, "mean_from_the_stack_with_no_layer": -0.665}, "r2SCAN": {"vacuum_step_hafnia_less_silica_eV": -0.389, "slab_gap_eV": 3.106, "highest_filled_state_shares": {"Si": 0.0, "O": 0.95, "Hf": 0.05, "W": 0.0, "Rb": 0.0}, "lowest_empty_state_shares": {"Si": 0.01, "O": 0.41, "Hf": 0.02, "W": 0.56, "Rb": 0.0}, "threshold_shift_V": -0.859, "largest_force_left_eV_per_angstrom": 0.119, "dopants": {"Rb": {"effective_coordination_number": 5.47, "oxygen_bond_angstrom": 2.938, "share_of_its_oxygens_on_Si": 0.18, "share_of_its_oxygens_on_Hf": 0.18}, "W": {"effective_coordination_number": 4.3, "oxygen_bond_angstrom": 1.826, "share_of_its_oxygens_on_Si": 0.16, "share_of_its_oxygens_on_Hf": 0.4}}, "Si_O_Si_bridges": 46, "oxygens_on_one_Si": 4, "O_O_bonds": 0}, "structure_from_the_learned_potentials": {"cell_angstrom": [10.5, 10.5, 30.0], "elements": "Si O O O O O O Si O Si O O Si O Si Si O O O O O O O Si O Si Si Si O Si O O Si O Si O O O Si Si O O O O O O Si Si O O O O O O Si Si O O O O O Si Si O O O O Si O Si O Si Hf O O Hf O O Hf Hf Hf O O Hf O O Hf O O O O O O Hf Hf O O Hf O O O O O O O O Hf O O Hf O O Hf Hf O O Hf O O O O O O Hf O Hf O O O Hf O O O Hf Hf Hf Hf O O O O O Hf Hf O O W O O O W O O O O O O W Rb W W O O Rb O O O O O O W", "tags": "111010101010111010011001010101100011111010010110000111001101001101000001211112221112221121212212111211121112221221221211222121111212212121212222111111111111111111111111111", "positions_angstrom": [[6.806, 4.069, 11.512], [2.337, 10.467, 11.2], [10.27, 5.344, 13.415], [4.388, 4.452, 5.943], [2.092, 8.015, 11.981], [7.135, 4.186, 5.876], [1.613, 2.506, 11.659], [8.097, 5.47, 6.251], [6.643, 2.621, 12.189], [2.338, 1.19, 5.687], [6.448, 0.895, 9.69], [5.652, 2.505, 7.32], [5.531, 7.426, 9.511], [6.949, 6.602, 9.742], [9.45, 5.468, 12.048], [0.326, 8.301, 8.312], [8.796, 7.234, 14.646], [5.387, 7.601, 7.921], [7.51, 8.94, 6.854], [6.058, 0.1, 12.172], [3.51, 6.03, 12.698], [2.685, 3.723, 7.655], [7.8, 0.941, 7.445], [1.218, 3.755, 10.649], [9.202, 10.196, 5.299], [5.536, 1.554, 12.68], [0.176, 9.542, 5.63], [2.643, 7.256, 13.295], [9.549, 5.746, 5.55], [2.805, 1.501, 11.137], [9.286, 6.996, 11.509], [5.148, 8.707, 5.659], [6.307, 1.23, 8.092], [0.181, 9.492, 7.244], [1.506, 9.111, 10.961], [5.283, 4.643, 11.419], [9.463, 8.193, 9.178], [4.269, 6.651, 10.159], [7.319, 5.206, 8.958], [5.132, 10.328, 5.915], [7.936, 4.917, 12.298], [1.743, 5.409, 5.715], [5.978, 4.854, 8.157], [2.581, 4.685, 10.648], [0.517, 6.892, 7.522], [3.246, 1.793, 9.575], [3.898, 5.475, 11.218], [0.481, 6.482, 5.948], [0.49, 7.967, 5.162], [2.345, 2.781, 5.23], [3.814, 0.568, 5.37], [5.548, 8.896, 10.188], [1.524, 8.608, 9.399], [10.374, 4.582, 11.002], [2.765, 4.144, 6.085], [6.256, 7.944, 6.59], [7.482, 3.995, 10.016], [9.599, 9.11, 18.665], [8.501, 5.274, 7.827], [4.076, 1.811, 12.056], [6.557, 0.323, 5.252], [7.849, 10.387, 6.183], [6.513, 10.084, 10.7], [10.449, 9.343, 11.349], [1.267, 0.123, 5.058], [0.984, 2.947, 9.244], [5.297, 0.058, 7.541], [2.272, 2.344, 8.4], [1.971, 1.234, 7.271], [5.749, 4.013, 6.766], [7.004, 6.656, 5.971], [9.23, 8.431, 10.763], [10.087, 2.188, 24.507], [7.084, 9.158, 19.401], [7.287, 3.957, 21.238], [3.351, 3.87, 19.726], [10.002, 0.532, 20.54], [3.689, 3.936, 24.934], [2.246, 7.435, 23.412], [4.837, 5.685, 24.5], [8.306, 0.291, 19.478], [9.927, 7.693, 20.923], [4.667, 7.242, 20.721], [10.085, 5.687, 24.516], [6.087, 5.686, 22.915], [6.129, 0.435, 24.881], [0.727, 2.164, 20.838], [4.791, 7.198, 17.531], [8.937, 7.438, 24.942], [2.05, 0.4, 21.245], [8.94, 0.444, 24.942], [1.414, 7.86, 19.022], [8.938, 3.936, 24.937], [4.836, 9.182, 24.506], [0.722, 5.852, 20.682], [0.836, 9.18, 22.93], [7.235, 0.424, 21.272], [8.507, 4.122, 19.49], [9.691, 5.815, 19.288], [0.88, 3.938, 24.88], [7.191, 7.432, 21.286], [7.56, 7.126, 17.452], [10.064, 3.788, 20.747], [3.364, 9.184, 23.118], [4.712, 3.902, 21.221], [9.484, 2.907, 18.049], [3.439, 7.245, 19.044], [8.616, 2.188, 23.118], [0.88, 0.437, 24.88], [7.502, 7.437, 23.408], [5.974, 5.488, 15.813], [3.688, 7.435, 24.933], [10.088, 9.186, 24.517], [5.833, 5.601, 20.885], [8.615, 9.189, 23.131], [3.361, 5.686, 23.117], [5.65, 9.124, 20.831], [0.843, 2.186, 22.925], [4.747, 0.474, 20.968], [4.013, 9.19, 19.421], [0.835, 5.69, 22.928], [3.367, 2.184, 23.124], [6.13, 3.942, 24.88], [5.933, 2.168, 20.822], [3.689, 0.433, 24.936], [3.328, 0.613, 19.399], [2.025, 2.333, 19.314], [9.978, 5.031, 16.07], [2.015, 3.96, 21.32], [7.503, 0.438, 23.414], [1.998, 7.462, 21.323], [8.614, 5.688, 23.127], [6.128, 7.432, 24.876], [8.407, 7.456, 19.543], [7.5, 3.938, 23.408], [0.864, 9.125, 20.655], [4.836, 2.185, 24.513], [6.043, 2.138, 16.782], [6.09, 2.192, 22.93], [4.582, 2.271, 19.248], [0.879, 7.438, 24.89], [6.09, 9.181, 22.923], [2.251, 3.935, 23.408], [2.252, 0.434, 23.409], [1.489, 10.244, 18.839], [5.394, 9.531, 15.91], [6.195, 5.958, 17.436], [0.178, 7.619, 16.537], [8.508, 2.465, 15.39], [8.129, 0.649, 17.436], [0.646, 9.086, 17.527], [7.311, 4.17, 17.629], [2.599, 8.637, 16.894], [7.188, 5.774, 19.432], [1.539, 6.893, 14.388], [4.793, 5.219, 18.955], [7.941, 9.374, 10.958], [4.52, 1.715, 15.97], [8.021, 9.855, 14.877], [3.703, 9.354, 15.623], [10.255, 6.394, 15.052], [5.429, 1.608, 14.285], [3.56, 3.131, 16.008], [0.806, 2.626, 15.166], [2.218, 5.525, 19.31], [7.44, 2.162, 19.41], [3.763, 0.597, 17.258], [3.655, 8.251, 14.147], [3.218, 0.412, 14.86], [0.399, 10.334, 16.34], [8.015, 2.446, 17.039]]}, "structure_after_r2SCAN": {"cell_angstrom": [10.5, 10.5, 30.0], "elements": "Si O O O O O O Si O Si O O Si O Si Si O O O O O O O Si O Si Si Si O Si O O Si O Si O O O Si Si O O O O O O Si Si O O O O O O Si Si O O O O O Si Si O O O O Si O Si O Si Hf O O Hf O O Hf Hf Hf O O Hf O O Hf O O O O O O Hf Hf O O Hf O O O O O O O O Hf O O Hf O O Hf Hf O O Hf O O O O O O Hf O Hf O O O Hf O O O Hf Hf Hf Hf O O O O O Hf Hf O O W O O O W O O O O O O W Rb W W O O Rb O O O O O O W", "tags": "111010101010111010011001010101100011111010010110000111001101001101000001211112221112221121212212111211121112221221221211222121111212212121212222111111111111111111111111111", "positions_angstrom": [[6.891, 4.06, 11.506], [2.385, 10.469, 11.182], [10.405, 5.414, 13.392], [4.388, 4.452, 5.943], [2.212, 7.998, 11.894], [7.135, 4.186, 5.876], [1.673, 2.493, 11.659], [8.097, 5.47, 6.251], [6.744, 2.576, 12.092], [2.338, 1.19, 5.687], [6.465, 0.88, 9.682], [5.652, 2.505, 7.32], [5.556, 7.418, 9.507], [6.975, 6.606, 9.725], [9.524, 5.469, 12.061], [0.326, 8.301, 8.312], [8.911, 7.302, 14.551], [5.387, 7.601, 7.921], [7.51, 8.94, 6.854], [6.085, 0.077, 12.154], [3.594, 6.013, 12.69], [2.685, 3.723, 7.655], [7.8, 0.941, 7.445], [1.272, 3.745, 10.66], [9.202, 10.196, 5.299], [5.617, 1.555, 12.621], [0.176, 9.542, 5.63], [2.776, 7.294, 13.234], [9.549, 5.746, 5.55], [2.864, 1.5, 11.122], [9.294, 6.977, 11.487], [5.148, 8.707, 5.659], [6.307, 1.23, 8.092], [0.181, 9.492, 7.244], [1.566, 9.106, 10.932], [5.364, 4.626, 11.421], [9.478, 8.197, 9.184], [4.315, 6.617, 10.152], [7.328, 5.209, 8.954], [5.132, 10.328, 5.915], [8.026, 4.874, 12.321], [1.743, 5.409, 5.715], [5.978, 4.854, 8.157], [2.655, 4.648, 10.65], [0.517, 6.892, 7.522], [3.274, 1.801, 9.554], [3.97, 5.443, 11.217], [0.481, 6.482, 5.948], [0.49, 7.967, 5.162], [2.345, 2.781, 5.23], [3.814, 0.568, 5.37], [5.594, 8.882, 10.184], [1.546, 8.624, 9.365], [10.436, 4.577, 11.01], [2.765, 4.144, 6.085], [6.256, 7.944, 6.59], [7.544, 4.013, 10.004], [9.807, 9.3, 18.527], [8.501, 5.274, 7.827], [4.148, 1.821, 12.019], [6.557, 0.323, 5.252], [7.849, 10.387, 6.183], [6.556, 10.07, 10.689], [10.513, 9.3, 11.359], [1.267, 0.123, 5.058], [1.001, 2.937, 9.258], [5.297, 0.058, 7.541], [2.272, 2.344, 8.4], [1.971, 1.234, 7.271], [5.749, 4.013, 6.766], [7.004, 6.656, 5.971], [9.269, 8.422, 10.774], [10.347, 2.359, 24.375], [7.304, 9.335, 19.27], [7.541, 4.138, 21.096], [3.589, 4.035, 19.604], [10.246, 0.714, 20.386], [3.949, 4.107, 24.802], [2.507, 7.606, 23.28], [5.098, 5.856, 24.368], [8.537, 0.464, 19.353], [10.165, 7.882, 20.786], [4.915, 7.406, 20.608], [10.345, 5.858, 24.384], [6.347, 5.857, 22.783], [6.389, 0.606, 24.749], [0.97, 2.336, 20.711], [4.992, 7.379, 17.432], [9.198, 7.609, 24.81], [2.296, 0.572, 21.108], [9.201, 0.615, 24.81], [1.615, 8.02, 18.898], [9.198, 4.106, 24.805], [5.096, 9.353, 24.374], [0.958, 6.028, 20.539], [1.097, 9.351, 22.798], [7.488, 0.594, 21.14], [8.74, 4.309, 19.345], [9.919, 5.999, 19.162], [1.14, 4.109, 24.748], [7.439, 7.607, 21.155], [7.769, 7.303, 17.315], [10.31, 3.952, 20.571], [3.625, 9.355, 22.986], [4.958, 4.072, 21.098], [9.68, 3.074, 17.881], [3.652, 7.416, 18.954], [8.876, 2.359, 22.986], [1.141, 0.608, 24.748], [7.762, 7.608, 23.277], [6.149, 5.675, 15.701], [3.949, 7.606, 24.801], [10.348, 9.357, 24.385], [6.075, 5.768, 20.762], [8.876, 9.36, 22.999], [3.621, 5.856, 22.985], [5.888, 9.29, 20.715], [1.104, 2.357, 22.793], [4.997, 0.643, 20.854], [4.224, 9.352, 19.328], [1.095, 5.861, 22.796], [3.628, 2.355, 22.992], [6.39, 4.113, 24.749], [6.173, 2.34, 20.697], [3.95, 0.604, 24.805], [3.565, 0.776, 19.302], [2.262, 2.495, 19.186], [10.127, 5.18, 16.046], [2.262, 4.121, 21.189], [7.763, 0.609, 23.282], [2.257, 7.627, 21.175], [8.874, 5.859, 22.995], [6.389, 7.603, 24.744], [8.634, 7.639, 19.419], [7.76, 4.109, 23.276], [1.11, 9.288, 20.539], [5.096, 2.356, 24.381], [6.195, 2.324, 16.684], [6.35, 2.363, 22.798], [4.82, 2.432, 19.133], [1.139, 7.608, 24.758], [6.35, 9.352, 22.791], [2.511, 4.106, 23.276], [2.512, 0.605, 23.278], [1.717, 10.406, 18.7], [5.579, 9.631, 15.773], [6.399, 6.136, 17.32], [0.319, 7.807, 16.418], [8.635, 2.622, 15.264], [8.297, 0.817, 17.315], [0.854, 9.267, 17.413], [7.499, 4.35, 17.514], [2.776, 8.775, 16.742], [7.42, 5.961, 19.298], [1.67, 6.992, 14.337], [5.032, 5.38, 18.833], [7.994, 9.387, 10.956], [4.685, 1.826, 15.89], [8.205, 9.883, 14.907], [3.894, 9.44, 15.474], [10.386, 6.525, 15.006], [5.585, 1.674, 14.218], [3.696, 3.223, 15.896], [0.959, 2.777, 15.127], [2.45, 5.686, 19.185], [7.673, 2.338, 19.281], [3.988, 0.707, 17.174], [3.818, 8.318, 14.008], [3.37, 0.502, 14.772], [0.612, 10.52, 16.232], [8.179, 2.616, 16.923]]}, "run_times": ["melt and quench of 2 cells with the learned potential PET-MAD, 64 runs (171 atoms): 2,789 to 5,677 s each on 4 vCPUs (AMD EPYC, Intel Xeon).", "r²SCAN relaxation, 128 runs (171 atoms): 146 to 1,477 s each on 16 vCPUs (AMD EPYC, Intel Xeon).", "HSE06 single point, 4 runs (171 atoms): 483 to 1,180 s each on 16 vCPUs (AMD EPYC, Intel Xeon)."]}